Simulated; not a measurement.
{"formula": "CaFe2Ga3", "space_group": "Cmcm", "property": "altermagnetism and spin splitting", "method": {"name": "r²SCAN", "program": "dft", "known_error": "Its classing of a given order agreed with a second analysis for all 137 antiferromagnets in our tests, so it is as sure as the calculated order and structure."}, "notes": ["The remaining notes are on the crystal's structure and ground state.", "r²SCAN puts the magnetic metals Cr, Fe and Co too low in energy beside many of their compounds, so one that has been made can seem unstable, most of all where that element is among its competing phases.", "r²SCAN can give a metal moments that are too large, or that the real one lacks, and can choose the wrong order."], "values": {"is_altermagnet": false, "largest_spin_moment_within_a_sphere_μB": 2.6, "best_other_order_less_best_altermagnet_meV_per_magnetic_atom": -399}, "structure": {"cell": {"a": 9.964, "b": 8.235, "c": 5.072}, "sites": [["Ca", "4c", 0, 0.1743, 0.25], ["Fe", "8e", 0.288, 0, 0], ["Ga", "4c", 0, 0.5586, 0.25], ["Ga", "8g", 0.1973, 0.7688, 0.25]], "relaxed_in": "r²SCAN", "starting_structure": "a calculated one from the Open Quantum Materials Database"}, "ground_state": {"method": "r²SCAN", "program": "dft", "energy_above_hull_meV_per_atom": 100, "magnetic_order": "antiferromagnetic"}, "notes_on_the_results": {"notes": ["In the calculated order, spins are parallel out to 2.54 Å, and opposed in all of the Fe–Fe pairs at 4.19 Å and in all at 4.23 Å. The real crystal's pattern can be another.", "It isn't an altermagnet, since an inversion takes one spin's atoms to the other's, which makes the two spins' bands the same at every k-point. Of the orders that were searched, the best altermagnet lies 399 meV per Fe higher. That compares the best order of each sort on the structure and k-points of the search's rougher runs, and so leaves out what each gains by relaxing."]}}